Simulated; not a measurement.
{"fragment": "SiH3SiHSiH3", "formula": "Si3H7", "face": "C54-TiSi₂(111)", "about": "Part of a network of reactions for the thermal atomic layer deposition of TiSi2 on itself. The slab was cut from the crystal at rev-vdW-DF2's lattice (a = 4.805, b = 8.267, c = 8.541 Å), and is 6.9 Å thick, with its lowest 42% of atoms held and Si outermost. In rev-vdW-DF2 it had the lowest surface energy of 26 endings of 9 low-index faces that aren't polar, each in its smallest cell, at chemical potentials midway between those of the film's equilibria with its two neighbouring solids. In rev-vdW-DF2's tests of this slab with Cl, CO and an adatom, a finer k-mesh than the energies' moved an energy of adsorption by up to 0.01 eV (1.1%), a wider cell (where the site was the same) by 0.006 eV (0.5%), and more held layers by 0.04 eV (3.5%), where the percentages are of those energies' mean size. The film is taken to be this form of the crystal, though it may grow in another, or be amorphous.", "method": "Plane-wave PAW DFT. rev-vdW-DF2 made the structures and vibrations, from starts that learned potentials proposed, and r²SCAN+rVV10, optB88-vdW and RPBE are single points on those structures. optB88-vdW is close kin to rev-vdW-DF2, so their agreement shows little, and RPBE has no dispersion, so it binds large fragments too weakly. A star marks what is adsorbed. Each fragment is alone in its cell on a clean face, where a film that grows is crowded and rough. Energies are electronic, with no zero-point energy unless they say so. The slab is Ti24Si48, with its lowest 30 atoms held, in a cell of 1.36 nm² by 25 Å, with a dipole correction. Its k-mesh is 2×2 shifted for structures and 3×3 for energies, which are extrapolated from a Gaussian smearing of 0.2 eV. Each energy had a search for lower electronic states. rev-vdW-DF2's also tested for a magnet, and the other methods have spin only where it found one. Free molecules and solids were relaxed in rev-vdW-DF2 too, in cells and meshes of their own, and each method has one cutoff for them and the slab. Atoms count as bonded within 1.22 times the sum of their covalent radii plus 0.1 Å, and hollows of different stacking aren't told apart. Wavenumbers are with the slab held still, so by the reduced mass the stretch of a bond to one of its atoms is too low, by up to about half where that atom is much the lighter.", "search": "The learned potential PET-MAD relaxed 112 starts, which were made by docking it at random sites. It then tried 64 changes to the lowest. Another learned potential relaxed 144 more starts. DFT relaxed 5 of the proposed structures.", "known_errors": ["Against 9 binding energies of H, O and small molecules on Ru, Rh and Ir, derived from measurements, the mean absolute error was 0.33 eV (29% of the mean size) in rev-vdW-DF2, 0.49 (43%) in r²SCAN+rVV10, 0.33 (29%) in optB88-vdW and 0.29 (25%) in RPBE. In rev-vdW-DF2, all of them were too strong. RPBE's error is mostly that of NH₃ and two alkanes, which it binds too weakly or not at all. In rev-vdW-DF2, 7 differences between them of over 0.2 eV (0.61 on average) were 25% off, and 100% had the right sign. So rev-vdW-DF2 missed our pass mark (0.2 eV and 25%, with differences under 50% off and 85% right in sign). Trends between faces are barely tested. No measured case had a halogen, a precursor or a large ligand, or was on Mo or a compound.", "A random 75 early fragments were searched again, about three times as hard and from another seed. In rev-vdW-DF2 that found a state over 0.1 eV lower (3% of a mean formation energy) in 6 of them, by at most 0.8 eV. The larger ones among them had had about 50 to 65 starts on PET-MAD, where later ones have 112."], "first_starts_that_became_something_else_on_PET-MAD": {"SiH3SiH* + SiH3*": 4, "SiH3SiSiH3* + H*": 1}, "formation_energy_eV": {"reaction": "3 SiH4(g) → SiH3SiHSiH3* + 2.5 H2(g)", "rev-vdW-DF2": -0.74, "r²SCAN+rVV10": -0.67, "optB88-vdW": -0.7, "RPBE": 0.26, "range": "1.00 eV, 169% of their mean size (0.07 eV without RPBE)", "signs": "differ, but only by RPBE's"}, "in_rev-vdW-DF2": {"bonded": "Si to 1 Si and 1 Ti", "bonds_to_the_slab_Å": {"Si5–Si(s)": [2.62], "Si5–Ti(s)": [2.78]}, "own_bonds_Å": {"Si1–H2": 1.5, "Si1–H3": 1.5, "Si1–H4": 1.5, "Si1–Si5": 2.37, "Si5–H6": 1.51, "Si5–Si7": 2.37, "Si7–H8": 1.5, "Si7–H9": 1.5, "Si7–H10": 1.5}, "bader_charge_e": -0.23, "bader_charges_e": {"Si1": 1.92, "Si5": 0.5, "Si7": 1.89}, "work_function_eV": {"clean": 4.68, "with_it": 4.8}, "d_band_centre_of_the_bonded_atoms_when_clean_eV": 1.13, "largest_move_of_a_slab_atom_Å": 0.08, "wavenumbers_cm-1": "44 55 66 92 103 106 144 156 191 387 396 424 471 479 520 650 680 824 844 893 903 905 912 2028 2108 2119 2124 2126 2132 2133", "poses_and_their_eV_above_it_on_the_structures_mesh": [["Si to 1 Si and 1 Ti", 0.0], ["Si to 1 Si and 1 Ti; H to 1 Ti", 0.01], ["Si to 1 Si and 1 Ti; H to 1 Ti", 0.07], ["Si to 2 Si and 1 Ti; H to 1 Ti; Si to 1 Si and 1 Ti", 0.11], ["Si to 1 Ti; H to 1 Ti (×3); Si to 2 Si and 2 Ti; Si to 1 Si and 1 Ti", 0.25]], "structure_Å": "Si1 0.00 0.00 2.90; H2 0.42 0.22 4.32; H3 -1.14 -0.98 2.88; H4 -0.50 1.30 2.34; Si5 1.78 -0.91 1.63; H6 3.01 -0.16 2.09; Si7 1.94 -2.98 2.77; H8 0.85 -3.91 2.31; H9 1.76 -2.74 4.24; H10 3.25 -3.66 2.56; Ti(s) 0.84 -0.40 -0.94; Si(s) 2.73 -1.94 -0.58"}, "run_times": ["a search for a fragment's poses with the learned potential PET-MAD (82 atoms): 476 s on 16 vCPUs (AMD EPYC).", "relaxations with a learned potential, and not DFT (82 atoms): 22 s on one shared H100.", "rev-vdW-DF2 relaxation of a slab, 6 runs (72 to 82 atoms): 25 to 166 s each on 16 vCPUs (AMD EPYC).", "rev-vdW-DF2 single point on a slab, with a search for lower electronic states, 3 runs (72 to 82 atoms): 14 to 300 s each on 16 vCPUs (AMD EPYC).", "r²SCAN+rVV10 single point on a slab, with a search for lower electronic states, 2 runs (72 to 82 atoms): 85 to 162 s each on 16 vCPUs (AMD EPYC).", "optB88-vdW single point on a slab, with a search for lower electronic states, 2 runs (72 to 82 atoms): 27 to 49 s each on 16 vCPUs (AMD EPYC).", "RPBE single point on a slab, with a search for lower electronic states, 2 runs (72 to 82 atoms): 19 to 41 s each on 16 vCPUs (AMD EPYC).", "rev-vdW-DF2 force constants of an adsorbate by finite differences in the DFT code, 2 runs (82 atoms): 385 to 449 s each on 16 vCPUs (AMD EPYC)."]}